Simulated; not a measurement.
{"material": "amorphous BaTiO₃ on InP", "family": "amorphous insulators on silicon, germanium and other cubic channels", "design": {"channel": "InP", "host": "Ti", "guest": "Ba", "share": 0.5, "nitrogen": 0}, "what": "one periodic stack of amorphous BaTiO₃ and InP(001), with two interfaces", "formula": "Ba27In48Ti27O93P40", "method": "A stack is periodic, with two abrupt interfaces on InP(001), and has no native oxide, interlayer, hydrogen or fixed charge. Both of the channel's faces end in In. The insulator has just enough extra anions to take the electrons of the faces' cut bonds. The insulator was melted and quenched between the faces by the learned potential PET-MAD, with every mass set to 25 u, under restraints that keep the channel whole, its back bonds free of anions, the anions apart and the film unpolarised. Then r²SCAN relaxed it for up to about eight steps at one k-point, with the channel's inner planes held, and lined up the two sides by the potentials at their atoms. The insulator's edges are medians over 6 cells of the glass alone, which PET-MAD quenched and r²SCAN relaxed. They are from PBE0 with 1/ε∞ of exact exchange, in one snapshot of PET-MAD's zero-point and 300 K vibrations. The channel's edges are HSE06's at r²SCAN's lattice, with the valence edge raised as spin–orbit coupling raises r²SCAN's. The code is our DFT code, but for the channel's lattice and spin–orbit shift and the glass's ε∞, which are VASP's.", "check_against_measurements": {"summary": "This method failed its check, against internal photoemission from one group on 12 channels and photoemission from seven groups on silicon. Between channels, a change in the insulator's conduction edge over the channel's valence edge was 0.68 eV off (root mean square), where 0.5 was allowed and predicting no change gives 0.70. A change of insulator was 0.69 eV off for electrons, against 0.64, and 0.87 for holes, against 0.92. Without silica, both were about twice as far off as predicting no change. Against internal photoemission, the conduction edges of insulators other than silica lay 0.5 eV too low on silicon, on average, and 0.5 eV too high on germanium. Barriers for holes were 0.7 eV too high on average, and Al₂O₃'s and HfO₂'s on silicon 0.9 to 2.3 eV too high. Nine of the alloy channels weren't compared, SiGe among them. The channel's gap, which the barrier for electrons subtracts, is unchecked, as are the density, the permittivity and the bonds.", "properties": {}}, "caveats": ["The potential feels no long-range field, and it sets where the ions near the interface end up, and so the interface's dipole. Melting eight pairs again in r²SCAN moved their mean barriers by up to 0.7 eV, and the standard errors leave that out.", "A stack has a gap if r²SCAN gives it over 0.3 eV at its one k-point. The others are averaged in, and the mean is unsound if they are the majority.", "By our own rule, a cell is partly crystallised if its cations' strongest Bragg peak is over half a perfect crystal's. Glassy ones have 0.15 to 0.4 of it, and some lie between.", "The hybrid's gaps of these glasses can miss those of real films by about 2 eV either way. Silica's is 9.9 eV against a measured 8.9 (Afanas'ev and Stesmans, 2000)."], "this_stack": {"electron_barrier_ev": 2.492, "hole_barrier_ev": 2.068, "r2scan_gap_at_one_k_point_ev": 1.581}, "mean_of_all_stacks": {"electron_barrier_ev": 2.608, "hole_barrier_ev": 1.951, "percent_with_a_gap": 100.0}, "partly_crystallised": false, "strongest_bragg_peak_of_the_cations": 0.248, "mean_atom_of_the_channel_faces": {"bonds_to_insulator_anions": 2.312, "bonds_to_insulator_cations": 0.062, "bonds_along_the_face": 0.0, "share_with_under_four_bonds": 0.0}, "largest_force_left_ev_angstrom": 0.096, "quench_ps": 13.8, "structure_from_learned_potential": {"lattice_angstrom": [[11.81, 0.0, 0.0], [0.0, 11.81, 0.0], [0.0, 0.0, 36.623]], "sites_fractional": [["In", 0.9979, 0.0421, 0.4129], ["In", 0.2504, 0.2246, 0.3977], ["In", 0.9998, 0.5026, 0.4032], ["In", 0.2362, 0.7577, 0.3979], ["In", 0.4716, 0.9722, 0.4096], ["In", 0.7919, 0.2657, 0.4104], ["In", 0.5272, 0.5193, 0.4008], ["In", 0.7383, 0.7368, 0.406], ["P", 0.1317, 0.3754, 0.3649], ["P", 0.3844, 0.1077, 0.3603], ["P", 0.1082, 0.891, 0.3647], ["P", 0.3759, 0.6268, 0.3645], ["P", 0.6384, 0.373, 0.3652], ["P", 0.8752, 0.1298, 0.3613], ["P", 0.6222, 0.8752, 0.3669], ["P", 0.8739, 0.6276, 0.364], ["In", 0.002, 0.2516, 0.3224], ["In", 0.2448, 0.9946, 0.322], ["In", 0.0, 0.7546, 0.3235], ["In", 0.253, 0.5012, 0.3231], ["In", 0.5062, 0.2525, 0.3239], ["In", 0.7482, 0.9997, 0.3239], ["In", 0.5018, 0.7528, 0.3233], ["In", 0.7506, 0.4998, 0.3226], ["P", 0.125, 0.125, 0.2822], ["P", 0.375, 0.375, 0.2822], ["P", 0.125, 0.625, 0.2822], ["P", 0.375, 0.875, 0.2822], ["P", 0.625, 0.125, 0.2822], ["P", 0.875, 0.375, 0.2822], ["P", 0.625, 0.625, 0.2822], ["P", 0.875, 0.875, 0.2822], ["In", 0.0, 0.0, 0.2418], ["In", 0.25, 0.25, 0.2418], ["In", 0.0, 0.5, 0.2418], ["In", 0.25, 0.75, 0.2418], ["In", 0.5, 0.0, 0.2418], ["In", 0.75, 0.25, 0.2418], ["In", 0.5, 0.5, 0.2418], ["In", 0.75, 0.75, 0.2418], ["P", 0.125, 0.375, 0.2015], ["P", 0.375, 0.125, 0.2015], ["P", 0.125, 0.875, 0.2015], ["P", 0.375, 0.625, 0.2015], ["P", 0.625, 0.375, 0.2015], ["P", 0.875, 0.125, 0.2015], ["P", 0.625, 0.875, 0.2015], ["P", 0.875, 0.625, 0.2015], ["In", 0.0, 0.25, 0.1612], ["In", 0.25, 0.0, 0.1612], ["In", 0.0, 0.75, 0.1612], ["In", 0.25, 0.5, 0.1612], ["In", 0.5, 0.25, 0.1612], ["In", 0.75, 0.0, 0.1612], ["In", 0.5, 0.75, 0.1612], ["In", 0.75, 0.5, 0.1612], ["P", 0.125, 0.125, 0.1209], ["P", 0.375, 0.375, 0.1209], ["P", 0.125, 0.625, 0.1209], ["P", 0.375, 0.875, 0.1209], ["P", 0.625, 0.125, 0.1209], ["P", 0.875, 0.375, 0.1209], ["P", 0.625, 0.625, 0.1209], ["P", 0.875, 0.875, 0.1209], ["In", 0.9961, 0.0011, 0.0817], ["In", 0.2503, 0.2528, 0.0821], ["In", 0.0017, 0.5008, 0.0787], ["In", 0.2465, 0.7532, 0.081], ["In", 0.5074, 0.9982, 0.0786], ["In", 0.7568, 0.2409, 0.0811], ["In", 0.5006, 0.5053, 0.0801], ["In", 0.7484, 0.7464, 0.078], ["P", 0.123, 0.3621, 0.0399], ["P", 0.3921, 0.1476, 0.0416], ["P", 0.1247, 0.884, 0.0416], ["P", 0.3701, 0.632, 0.0394], ["P", 0.6431, 0.3826, 0.0439], ["P", 0.8649, 0.1037, 0.0381], ["P", 0.6126, 0.8619, 0.0352], ["P", 0.8876, 0.6348, 0.0367], ["In", 0.9903, 0.2261, 0.9979], ["In", 0.2453, 0.0328, 0.0101], ["In", 0.0263, 0.7625, 0.9923], ["In", 0.2621, 0.4853, 0.0029], ["In", 0.5108, 0.2815, 0.0015], ["In", 0.7709, 0.9369, 0.9947], ["In", 0.4525, 0.7699, 0.9909], ["In", 0.7835, 0.4803, 0.0017], ["Ti", 0.2195, 0.1785, 0.5576], ["Ti", 0.2022, 0.2427, 0.9358], ["O", 0.5322, 0.5699, 0.5221], ["Ti", 0.046, 0.3606, 0.7898], ["O", 0.8801, 0.0952, 0.8497], ["O", 0.5297, 0.9769, 0.4624], ["O", 0.1537, 0.1516, 0.9772], ["O", 0.7731, 0.8671, 0.7975], ["Ti", 0.0564, 0.4147, 0.5882], ["O", 0.8808, 0.887, 0.5204], ["Ti", 0.6324, 0.1918, 0.6957], ["Ba", 0.3899, 0.3021, 0.6466], ["Ti", 0.8265, 0.2766, 0.5618], ["O", 0.3477, 0.9203, 0.9811], ["O", 0.7269, 0.6331, 0.7854], ["O", 0.3269, 0.7864, 0.8624], ["O", 0.8973, 0.6999, 0.8451], ["O", 0.3613, 0.7474, 0.9373], ["O", 0.2841, 0.8262, 0.7819], ["O", 0.4696, 0.7761, 0.5541], ["Ba", 0.9139, 0.6579, 0.5609], ["Ba", 0.8881, 0.6143, 0.7186], ["Ti", 0.9392, 0.8333, 0.4792], ["Ba", 0.2347, 0.1324, 0.8504], ["O", 0.7344, 0.1995, 0.896], ["O", 0.1311, 0.4737, 0.4821], ["O", 0.6673, 0.7462, 0.8608], ["O", 0.6519, 0.2379, 0.6481], ["Ti", 0.5169, 0.5753, 0.6965], ["Ba", 0.6757, 0.4216, 0.7772], ["O", 0.9834, 0.4764, 0.8214], ["Ti", 0.8994, 0.9245, 0.6821], ["Ba", 0.2508, 0.0303, 0.475], ["O", 0.0374, 0.9348, 0.4595], ["O", 0.8896, 0.4006, 0.4342], ["O", 0.6854, 0.3279, 0.5578], ["Ti", 0.5356, 0.1027, 0.8061], ["Ti", 0.7379, 0.1527, 0.9419], ["Ti", 0.2884, 0.5615, 0.6259], ["Ti", 0.0529, 0.7505, 0.6357], ["O", 0.6954, 0.4844, 0.9522], ["O", 0.6432, 0.6319, 0.5941], ["O", 0.6106, 0.2273, 0.9595], ["O", 0.0172, 0.6732, 0.7724], ["O", 0.4527, 0.5188, 0.7376], ["O", 0.1711, 0.4205, 0.7715], ["O", 0.6865, 0.1128, 0.7937], ["Ti", 0.7417, 0.1543, 0.8419], ["Ti", 0.1337, 0.6204, 0.4753], ["Ba", 0.6722, 0.4414, 0.4915], ["Ti", 0.4948, 0.2749, 0.4551], ["Ti", 0.2657, 0.8727, 0.939], ["Ti", 0.0084, 0.6276, 0.8183], ["O", 0.4899, 0.2267, 0.705], ["O", 0.9769, 0.533, 0.9176], ["O", 0.847, 0.9787, 0.6373], ["O", 0.3303, 0.2355, 0.9121], ["Ba", 0.6582, 0.8025, 0.6393], ["O", 0.924, 0.0252, 0.717], ["O", 0.3498, 0.2099, 0.5833], ["Ba", 0.242, 0.7749, 0.5598], ["Ti", 0.5446, 0.5253, 0.9514], ["O", 0.1314, 0.1462, 0.4301], ["O", 0.6756, 0.0473, 0.6824], ["O", 0.9288, 0.6681, 0.6364], ["O", 0.9832, 0.291, 0.6897], ["O", 0.1762, 0.3997, 0.9485], ["O", 0.4339, 0.4347, 0.98], ["O", 0.4735, 0.4268, 0.4468], ["O", 0.25, 0.0791, 0.7655], ["O", 0.748, 0.3038, 0.8336], ["Ba", 0.2908, 0.5974, 0.8938], ["O", 0.1257, 0.9241, 0.838], ["Ba", 0.0039, 0.0022, 0.9108], ["O", 0.0975, 0.2642, 0.575], ["O", 0.3987, 0.005, 0.8241], ["O", 0.9013, 0.4107, 0.7536], ["O", 0.8278, 0.1859, 0.6028], ["O", 0.656, 0.5149, 0.6886], ["Ba", 0.5317, 0.2893, 0.8885], ["O", 0.9116, 0.4128, 0.5624], ["O", 0.5897, 0.0889, 0.8545], ["O", 0.9328, 0.3969, 0.9811], ["Ba", 0.3502, 0.3072, 0.7528], ["O", 0.4754, 0.2406, 0.8077], ["O", 0.4871, 0.0129, 0.7611], ["O", 0.8168, 0.8237, 0.4485], ["O", 0.1205, 0.6372, 0.4246], ["O", 0.8803, 0.1419, 0.4436], ["O", 0.74, 0.2598, 0.7252], ["O", 0.2333, 0.2278, 0.5122], ["O", 0.0981, 0.5215, 0.6963], ["Ba", 0.7899, 0.677, 0.9151], ["O", 0.8593, 0.1833, 0.5254], ["O", 0.2624, 0.9865, 0.9087], ["Ti", 0.2198, 0.8086, 0.8296], ["Ba", 0.7579, 0.4391, 0.6322], ["Ti", 0.0999, 0.3952, 0.6717], ["Ba", 0.9491, 0.9949, 0.7928], ["Ba", 0.9313, 0.3304, 0.8763], ["O", 0.6384, 0.0223, 0.604], ["O", 0.206, 0.4302, 0.6273], ["O", 0.3719, 0.5747, 0.5833], ["O", 0.88, 0.8283, 0.9671], ["O", 0.1132, 0.6005, 0.9813], ["O", 0.1186, 0.84, 0.9485], ["O", 0.5708, 0.6726, 0.9622], ["O", 0.7114, 0.0019, 0.9452], ["Ti", 0.5151, 0.6371, 0.5657], ["Ba", 0.1228, 0.1102, 0.709], ["O", 0.4923, 0.5076, 0.9068], ["O", 0.2152, 0.2972, 0.6877], ["O", 0.1073, 0.5442, 0.5693], ["O", 0.1532, 0.6644, 0.8354], ["O", 0.3711, 0.1967, 0.4397], ["Ti", 0.8979, 0.2786, 0.7304], ["Ba", 0.9667, 0.0166, 0.5717], ["O", 0.8056, 0.8142, 0.6962], ["O", 0.4944, 0.2844, 0.5034], ["O", 0.4002, 0.5359, 0.6594], ["O", 0.6479, 0.2451, 0.4464], ["O", 0.6223, 0.632, 0.4332], ["O", 0.9976, 0.2138, 0.7619], ["Ba", 0.6467, 0.8737, 0.7413], ["Ba", 0.5373, 0.1603, 0.5574], ["Ti", 0.7589, 0.7353, 0.8207], ["O", 0.0095, 0.6987, 0.4958], ["O", 0.5379, 0.7261, 0.695], ["Ba", 0.3264, 0.4408, 0.5165], ["O", 0.89, 0.1673, 0.9535], ["Ba", 0.5121, 0.891, 0.8803], ["O", 0.0419, 0.8621, 0.6718], ["Ba", 0.4796, 0.753, 0.4776], ["Ti", 0.3481, 0.9726, 0.7786], ["Ti", 0.0422, 0.4843, 0.9568], ["O", 0.0445, 0.8127, 0.5911], ["Ba", 0.2289, 0.6157, 0.7451], ["O", 0.2641, 0.6712, 0.4953], ["Ba", 0.021, 0.278, 0.4814], ["Ti", 0.7311, 0.0923, 0.6325], ["O", 0.1886, 0.0279, 0.5515], ["O", 0.0984, 0.2045, 0.9041], ["Ba", 0.7355, 0.0399, 0.4784], ["O", 0.0863, 0.2756, 0.8268], ["O", 0.9886, 0.4225, 0.6325], ["O", 0.2046, 0.6891, 0.6331], ["O", 0.3422, 0.8592, 0.4296]]}, "structure_after_r2scan": {"lattice_angstrom": [[11.81, 0.0, 0.0], [0.0, 11.81, 0.0], [0.0, 0.0, 36.623]], "sites_fractional": [["In", 0.9946, 0.0379, 0.4111], ["In", 0.2514, 0.2155, 0.3975], ["In", 0.9998, 0.4952, 0.4034], ["In", 0.239, 0.7569, 0.3967], ["In", 0.4691, 0.9778, 0.4124], ["In", 0.7891, 0.2603, 0.4093], ["In", 0.5227, 0.5129, 0.3997], ["In", 0.7331, 0.7289, 0.4046], ["P", 0.1342, 0.3714, 0.3653], ["P", 0.3861, 0.1041, 0.3589], ["P", 0.1078, 0.8891, 0.3644], ["P", 0.3759, 0.6253, 0.3634], ["P", 0.6385, 0.3706, 0.3643], ["P", 0.874, 0.128, 0.3598], ["P", 0.6204, 0.8759, 0.3679], ["P", 0.8751, 0.6235, 0.3641], ["In", 0.0028, 0.2519, 0.3225], ["In", 0.2434, 0.993, 0.3217], ["In", 0.999, 0.7525, 0.3236], ["In", 0.2514, 0.4997, 0.3229], ["In", 0.5052, 0.2518, 0.3236], ["In", 0.746, 0.9971, 0.3238], ["In", 0.5022, 0.7535, 0.3236], ["In", 0.7504, 0.4992, 0.3225], ["P", 0.125, 0.125, 0.2822], ["P", 0.375, 0.375, 0.2822], ["P", 0.125, 0.625, 0.2822], ["P", 0.375, 0.875, 0.2822], ["P", 0.625, 0.125, 0.2822], ["P", 0.875, 0.375, 0.2822], ["P", 0.625, 0.625, 0.2822], ["P", 0.875, 0.875, 0.2822], ["In", 0.0, 0.0, 0.2418], ["In", 0.25, 0.25, 0.2418], ["In", 0.0, 0.5, 0.2418], ["In", 0.25, 0.75, 0.2418], ["In", 0.5, 0.0, 0.2418], ["In", 0.75, 0.25, 0.2418], ["In", 0.5, 0.5, 0.2418], ["In", 0.75, 0.75, 0.2418], ["P", 0.125, 0.375, 0.2015], ["P", 0.375, 0.125, 0.2015], ["P", 0.125, 0.875, 0.2015], ["P", 0.375, 0.625, 0.2015], ["P", 0.625, 0.375, 0.2015], ["P", 0.875, 0.125, 0.2015], ["P", 0.625, 0.875, 0.2015], ["P", 0.875, 0.625, 0.2015], ["In", 0.0, 0.25, 0.1612], ["In", 0.25, 0.0, 0.1612], ["In", 0.0, 0.75, 0.1612], ["In", 0.25, 0.5, 0.1612], ["In", 0.5, 0.25, 0.1612], ["In", 0.75, 0.0, 0.1612], ["In", 0.5, 0.75, 0.1612], ["In", 0.75, 0.5, 0.1612], ["P", 0.125, 0.125, 0.1209], ["P", 0.375, 0.375, 0.1209], ["P", 0.125, 0.625, 0.1209], ["P", 0.375, 0.875, 0.1209], ["P", 0.625, 0.125, 0.1209], ["P", 0.875, 0.375, 0.1209], ["P", 0.625, 0.625, 0.1209], ["P", 0.875, 0.875, 0.1209], ["In", 0.9946, 0.0021, 0.0816], ["In", 0.2481, 0.2541, 0.0817], ["In", 0.9988, 0.502, 0.0784], ["In", 0.2429, 0.7576, 0.0816], ["In", 0.5048, 0.9994, 0.0788], ["In", 0.754, 0.2423, 0.081], ["In", 0.4983, 0.5058, 0.0812], ["In", 0.7476, 0.7484, 0.0784], ["P", 0.1192, 0.3631, 0.039], ["P", 0.3859, 0.1455, 0.0409], ["P", 0.118, 0.8805, 0.0408], ["P", 0.3706, 0.6367, 0.0415], ["P", 0.6332, 0.3807, 0.0441], ["P", 0.8607, 0.1034, 0.0381], ["P", 0.6063, 0.859, 0.0357], ["P", 0.8837, 0.6362, 0.0361], ["In", 0.9797, 0.2316, 0.998], ["In", 0.2372, 0.0309, 0.0099], ["In", 0.0209, 0.7586, 0.9903], ["In", 0.2512, 0.5014, 0.0065], ["In", 0.4954, 0.2874, 0.0014], ["In", 0.7651, 0.9369, 0.9972], ["In", 0.4456, 0.7676, 0.9909], ["In", 0.7674, 0.4857, 0.0027], ["Ti", 0.2173, 0.1617, 0.555], ["Ti", 0.1702, 0.2265, 0.933], ["O", 0.5284, 0.5582, 0.5201], ["Ti", 0.0279, 0.3317, 0.7912], ["O", 0.8476, 0.0496, 0.8526], ["O", 0.5288, 0.9721, 0.4654], ["O", 0.1415, 0.1493, 0.9781], ["O", 0.7758, 0.8221, 0.7873], ["Ti", 0.0538, 0.3936, 0.5856], ["O", 0.8784, 0.8713, 0.5192], ["Ti", 0.626, 0.1806, 0.6921], ["Ba", 0.3853, 0.2803, 0.6423], ["Ti", 0.8238, 0.254, 0.5594], ["O", 0.3388, 0.9135, 0.9817], ["O", 0.7152, 0.5897, 0.7897], ["O", 0.3161, 0.7558, 0.859], ["O", 0.8823, 0.6781, 0.8447], ["O", 0.3353, 0.7263, 0.9402], ["O", 0.2697, 0.8029, 0.7801], ["O", 0.4702, 0.7607, 0.5559], ["Ba", 0.9102, 0.6373, 0.5568], ["Ba", 0.8385, 0.6061, 0.7292], ["Ti", 0.9349, 0.8211, 0.4774], ["Ba", 0.2103, 0.0985, 0.8514], ["O", 0.714, 0.1906, 0.8959], ["O", 0.1285, 0.4638, 0.4755], ["O", 0.6553, 0.7415, 0.8574], ["O", 0.6528, 0.2282, 0.6455], ["Ti", 0.5064, 0.5566, 0.6963], ["Ba", 0.652, 0.3823, 0.7782], ["O", 0.9728, 0.4495, 0.8237], ["Ti", 0.8853, 0.8949, 0.6786], ["Ba", 0.2399, 0.0141, 0.4739], ["O", 0.0283, 0.9267, 0.4575], ["O", 0.886, 0.3952, 0.4333], ["O", 0.6824, 0.2957, 0.5506], ["Ti", 0.5158, 0.0839, 0.8047], ["Ti", 0.7233, 0.1585, 0.943], ["Ti", 0.2842, 0.5403, 0.6243], ["Ti", 0.0444, 0.7231, 0.6323], ["O", 0.6749, 0.4848, 0.9537], ["O", 0.6368, 0.609, 0.5935], ["O", 0.5888, 0.2252, 0.9587], ["O", 0.003, 0.6428, 0.7732], ["O", 0.435, 0.4965, 0.7357], ["O", 0.1581, 0.385, 0.7743], ["O", 0.6687, 0.0704, 0.795], ["Ti", 0.72, 0.1261, 0.8429], ["Ti", 0.1338, 0.6118, 0.4716], ["Ba", 0.6709, 0.4284, 0.4905], ["Ti", 0.4907, 0.2655, 0.4533], ["Ti", 0.2581, 0.8609, 0.9399], ["Ti", 0.9935, 0.6011, 0.8193], ["O", 0.4832, 0.2121, 0.7012], ["O", 0.9402, 0.5415, 0.9213], ["O", 0.8344, 0.9608, 0.6351], ["O", 0.2995, 0.2273, 0.9094], ["Ba", 0.6342, 0.7886, 0.6364], ["O", 0.9052, 0.9859, 0.7164], ["O", 0.3502, 0.1909, 0.5789], ["Ba", 0.2395, 0.7541, 0.5591], ["Ti", 0.5259, 0.5277, 0.9504], ["O", 0.129, 0.1396, 0.4287], ["O", 0.6608, 0.0344, 0.679], ["O", 0.9222, 0.639, 0.6291], ["O", 0.9722, 0.2765, 0.689], ["O", 0.1183, 0.3781, 0.9359], ["O", 0.4161, 0.4415, 0.98], ["O", 0.4606, 0.4141, 0.4426], ["O", 0.2283, 0.0542, 0.7624], ["O", 0.7468, 0.2693, 0.8303], ["Ba", 0.2682, 0.5777, 0.8951], ["O", 0.1136, 0.8977, 0.8362], ["Ba", 0.9487, 0.9818, 0.9149], ["O", 0.0944, 0.2424, 0.5737], ["O", 0.3796, 0.9897, 0.8216], ["O", 0.8906, 0.3929, 0.7552], ["O", 0.8256, 0.167, 0.6011], ["O", 0.6473, 0.497, 0.69], ["Ba", 0.5056, 0.2731, 0.8906], ["O", 0.9069, 0.3916, 0.5601], ["O", 0.5615, 0.0811, 0.8547], ["O", 0.918, 0.4035, 0.9856], ["Ba", 0.3331, 0.2791, 0.748], ["O", 0.4734, 0.2276, 0.8011], ["O", 0.4665, 0.9978, 0.7589], ["O", 0.8097, 0.8124, 0.4482], ["O", 0.123, 0.6351, 0.4217], ["O", 0.8777, 0.1371, 0.4422], ["O", 0.73, 0.2389, 0.7251], ["O", 0.2279, 0.2146, 0.5099], ["O", 0.1076, 0.4949, 0.6936], ["Ba", 0.7647, 0.6765, 0.9158], ["O", 0.869, 0.1584, 0.5248], ["O", 0.2907, 0.9567, 0.9055], ["Ti", 0.2059, 0.7811, 0.8275], ["Ba", 0.7611, 0.4347, 0.6323], ["Ti", 0.0953, 0.3709, 0.6689], ["Ba", 0.9342, 0.974, 0.7932], ["Ba", 0.9164, 0.3084, 0.8787], ["O", 0.6285, 0.0127, 0.6002], ["O", 0.2025, 0.4092, 0.6239], ["O", 0.3664, 0.5568, 0.5812], ["O", 0.8704, 0.8277, 0.9679], ["O", 0.1139, 0.5917, 0.9775], ["O", 0.1048, 0.845, 0.947], ["O", 0.5561, 0.6794, 0.9566], ["O", 0.7188, 0.0053, 0.9468], ["Ti", 0.5107, 0.6184, 0.5648], ["Ba", 0.0998, 0.0876, 0.7062], ["O", 0.4779, 0.4974, 0.9061], ["O", 0.206, 0.265, 0.683], ["O", 0.1044, 0.5205, 0.5648], ["O", 0.1393, 0.6378, 0.8349], ["O", 0.3752, 0.1728, 0.4385], ["Ti", 0.8865, 0.2658, 0.7298], ["Ba", 0.9649, 0.9979, 0.5711], ["O", 0.7836, 0.7886, 0.6899], ["O", 0.4877, 0.282, 0.5013], ["O", 0.3976, 0.5157, 0.657], ["O", 0.6441, 0.2392, 0.4452], ["O", 0.6177, 0.6243, 0.4321], ["O", 0.981, 0.19, 0.7599], ["Ba", 0.6418, 0.8854, 0.7374], ["Ba", 0.5285, 0.1312, 0.5485], ["Ti", 0.7469, 0.7087, 0.8188], ["O", 0.0068, 0.6856, 0.4921], ["O", 0.5266, 0.7075, 0.6951], ["Ba", 0.3212, 0.4301, 0.5139], ["O", 0.8729, 0.1903, 0.9527], ["Ba", 0.4861, 0.8735, 0.8779], ["O", 0.0275, 0.8346, 0.668], ["Ba", 0.4802, 0.7455, 0.477], ["Ti", 0.329, 0.9516, 0.7762], ["Ti", 0.0192, 0.4821, 0.956], ["O", 0.041, 0.79, 0.5882], ["Ba", 0.2132, 0.5853, 0.7475], ["O", 0.2633, 0.6603, 0.4929], ["Ba", 0.0181, 0.2681, 0.4802], ["Ti", 0.7227, 0.0781, 0.6295], ["O", 0.1876, 0.0112, 0.5485], ["O", 0.0744, 0.1588, 0.9035], ["Ba", 0.74, 0.0277, 0.4774], ["O", 0.0555, 0.2381, 0.8275], ["O", 0.9859, 0.4001, 0.6299], ["O", 0.1989, 0.6676, 0.6298], ["O", 0.3419, 0.858, 0.4295]]}, "definitions": "The barrier for holes is the channel's valence edge less the insulator's, and that for electrons is the insulator's conduction edge less the channel's. By our own rule, the glass's valence edge passes over one filled level for every 20 anions, which in oxides usually puts it 0.2 to 0.7 eV under the highest, and with nitrogen can put it further. Its conduction edge passes over up to as many empty levels that are spread over fewer than ten atoms.", "run_times": ["r²SCAN and HSE06 on the channel's crystal in our DFT code (8 atoms): 28 s on 16 vCPUs (AMD EPYC).", "melt, quench and vibrations of the glass with PET-MAD, 6 runs (100 atoms): 1,839 to 3,179 s each on 4 vCPUs (AMD EPYC).", "r²SCAN relaxation of the glass in our DFT code, 6 runs (100 atoms): 161 to 1,033 s each on 16 vCPUs (AMD EPYC, Intel Xeon).", "levels of the glass in our DFT code, once with HSE06 and twice with dielectric-dependent PBE0, 6 runs (100 atoms): 462 to 707 s each on 16 vCPUs (AMD EPYC, Intel Xeon).", "melt and quench of the insulator on the channel with PET-MAD, 10 runs (235 atoms): 760 to 1,197 s each on 16 vCPUs (AMD EPYC, Intel Xeon).", "r²SCAN relaxation of the stack in our DFT code, 10 runs (235 atoms): 251 to 952 s each on 16 vCPUs (AMD EPYC, Intel Xeon)."]}